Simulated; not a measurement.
{"formula": "HfIn2", "space_group": "Cmcm", "property": "optical response and colour of a metal", "method": {"name": "r²SCAN", "program": "dft", "known_error": "In our tests on 21 metals, its reflectance near 633 nm missed the measured one by 4 percentage points in the median, but by 19 to 28 in copper, TiN and AuAl₂, and in an earlier test by 38 in VN."}, "notes": ["The spectrum is that of independent particles, without local fields or spin–orbit coupling. The free electrons' damping isn't calculated, but taken as 0.1 eV. The transitions between bands are smeared by 0.1 eV, and their lifetimes, which would smooth peaks and dips, are left out.", "A reflectance is a flat surface's at normal incidence, and the colour is that of its mirror reflection in daylight. They and ε are means over polarisations. The film is free-standing and has that mean ε, and the sunlight is AM1.5G. The sphere is far smaller than the wavelength, and a value for a range is a mean over photon energy. The dip is the lowest clear local minimum from 390 to 750 nm, and its place is only rough.", "The lowest plasmon is taken as the first energy at which ε₁ rises through zero with an ε₂ under 2, or under 5 if that zero is sharp. The strongest peak of energy loss can lie far higher. Over 8 eV ε₁ often grazes zero, so the plasmon can be many eV wide, and another zero could have counted. Its energy hasn't been tested against measurement."], "caution": "The crystal's structure or ground state is in some doubt; see the notes after the results.", "values": {"unscreened_plasma_energy_of_free_electrons_eV": 4.17, "least_unscreened_plasma_energy_over_polarisations_eV": 3.75, "polarisation_of_plasmon_and_onset": "along c", "lowest_plasmon_eV": 12.94, "interband_onset_eV": null, "reflectance_percent": {"450 nm": 57, "550 nm": 55, "633 nm": 53, "650 nm": 53}, "permittivity_at_633_nm": {"ε1": 5.2, "ε2": 23}, "dip_in_reflectance": {"wavelength_nm": 660, "reflectance_percent": 53}, "interband_ε2": {"0.5 eV": 47, "0.75 eV": 42, "1 eV": 34, "1.25 eV": 27, "1.5 eV": 27, "2 eV": 23, "3 eV": 20, "5 eV": 9.3}, "colour_CIELAB": {"L*": 79, "a*": 0, "b*": -2, "C*": 2}, "sunlight_absorbed_by_an_opaque_piece_percent": 42, "daylight_through_a_10_nm_film_percent": 18, "width_of_hyperbolic_range_eV": 0.0, "absorption_of_a_small_sphere_in_water_um2_per_um3": {"400 to 700 nm": 11, "700 to 1350 nm": 5.0}, "mean_interband_ε2_from_800_to_2500_nm": 34}, "structure": {"cell": {"a": 4.37, "b": 14.688, "c": 4.149}, "sites": [["Hf", "4c", 0, 0.0837, 0.25], ["In", "4c", 0, 0.4275, 0.25], ["In", "4c", 0, 0.7495, 0.25]], "relaxed_in": "r²SCAN", "starting_structure": "a calculated one from the Alexandria database"}, "ground_state": {"method": "r²SCAN", "program": "dft", "energy_above_hull_meV_per_atom": 75, "magnetic_order": "none"}, "notes_on_the_results": {"notes": ["The free electrons' plasma energy is 4.17 eV (3.7 along a, 4.0 along b and 4.7 along c). The plasmon is given for light polarised along c, where the crystal conducts best. That polarisation's ε₁ first rises through zero at 1.35 eV, but with an ε₂ of 24 that is too damped to count as a plasmon. The lowest zero that is sharp, or has little loss, is the plasmon at 12.94 eV.", "For light polarised along c, the ε₂ of the transitions between bands is already over 1 at 0.3 eV, the lowest energy that is looked at, so no onset is given. A clear window, in which it stays under 1 just above the plasmon, is looked for only where the plasmon lies under 5 eV.", "At 633 nm, by axis, ε is 9.7 + 19i along a, 5.7 + 32i along b and 0.27 + 19i along c. Depending on the polarisation, it reflects 48% along a, 59% along b and 53% along c, a contrast of 11 points.", "The absorption of a small sphere of it in water has no strong, clear peak between 0.5 and 5 eV, but rises to 55 μm² per μm³ by 5 eV. The sphere's plasmon needs ε₁ near −3.5 and a small ε₂.", "From 2.12 eV to 3.04 eV, ε₁ is negative for one polarisation and positive for another, and that is the widest of several such stretches. But to count as hyperbolic it has to be larger in size than ε₂ in both, and no such range is 0.05 eV wide. Within that stretch it comes nearest at 2.53 eV, where ε is 4.7 + 24i along a, −5.5 + 23i along b and 4.7 + 20i along c.", "The remaining notes are on the crystal's structure and ground state.", "Another structure of this formula, one built by analogy with a form of ZrIn₂, in space group I4_1/amd, lies 46 meV per atom below the crystal."]}, "run_times": {"this_property": ["r²SCAN single point with independent-particle optics (6 atoms, 448 k-points, 112-point k-mesh for the optics, 103 bands, k·p interpolation between the k-points): 2.0 min on 4 vCPUs (Intel Xeon)."]}}